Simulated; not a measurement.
{"material": "amorphous SiO₂/largely crystalline HfO₂ with an oxide layer of 75% Pr and 25% Ba", "family": "dipole layers between amorphous silica and largely crystalline hafnia", "design": {"dopant": "Ba", "codopant": "Pr", "share": 75}, "added_cations_1e14_per_cm2": {"Ba": 1.81, "Pr": 5.44}, "method": "Learned potentials made this structure. NEP89 quenched the two films, and PET-MAD relaxed them, and then, with every mass set to 25 u, melted the middle of the stack at 5000 K, held it at 3200 K for 4.5 ps, cooled it to 1400 K in 9 ps and then to 100 K, and relaxed it. r²SCAN in our DFT code at 500 eV (PAW, Γ point, dipole correction) then relaxed it for up to 12 steps, towards 0.12 eV/Å. Atoms tagged 0 stayed where the potentials put them, and those tagged 2 moved as one body. The undoped stacks' and crystalline oxides' values were calculated beforehand in our DFT code, with the same PAW files. A threshold shift is the vacuum step of a blank, which is the same stack with a layer of HfO₂, less this stack's. The learned potential is poor for open 4f shells, so it melted La in place of Pr, and only the DFT relaxation tells the two apart. There Pr is trivalent, with its 4f electrons held in the core, so their levels are left out of the gap.", "check_against_measurements": "This method missed its check: for six elements, differences between mean shifts were 0.32 V off, where 0.25 was allowed and predicting no change gives 0.44. That supports a large change's direction, and not its size. The other quantities are unchecked. No measured shift was compared for Ba. No measured shift was compared for Pr.", "limits": "There is no silicon channel, gate metal or fixed charge, and the layer was put at the interface by hand. The potentials have no explicit long-range electrostatics. PET-MAD's energies favour large dipoles more than r²SCAN's do, so it probably exaggerates differences between layers. The slab's free faces can set its gap. The melt's height is fixed by an assumed volume for each oxide, which the added thickness mostly repeats.", "note": "This is one small glass. Its step scatters from glass to glass by 0.6 to 1.2 V, depending on the layer, so only the mean of many is a prediction. A state's shares are as our DFT code divides it among the atoms, and another division would give other shares.", "caution": "Some of these results are doubtful; see the notes after them.", "zero_of_the_shifts": "The blank only adds HfO₂ to HfO₂, which should shift nothing, yet its vacuum step lies 0.26 ± 0.05 V from that of the stack with no layer, for an unknown cause. So the zero of these shifts is unsure by about that much, and those from the blank were mostly more negative than the measured ones.", "threshold_shift_of_all_cells_V": {"mean": -0.905, "standard_error": 0.081, "cells": 128, "mean_from_the_stack_with_no_layer": -0.641}, "r2SCAN": {"vacuum_step_hafnia_less_silica_eV": -0.129, "slab_gap_eV": 3.988, "highest_filled_state_shares": {"O": 0.95, "Si": 0.0, "Hf": 0.05, "Ba": 0.0, "Pr": 0.0}, "lowest_empty_state_shares": {"O": 0.59, "Si": 0.12, "Hf": 0.02, "Ba": 0.16, "Pr": 0.12}, "threshold_shift_V": -1.016, "largest_force_left_eV_per_angstrom": 1.026, "dopants": {"Ba": {"effective_coordination_number": 4.54, "oxygen_bond_angstrom": 2.705, "share_of_its_oxygens_on_Si": 0.88, "share_of_its_oxygens_on_Hf": 0.12}, "Pr": {"effective_coordination_number": 5.81, "oxygen_bond_angstrom": 2.443, "share_of_its_oxygens_on_Si": 0.38, "share_of_its_oxygens_on_Hf": 0.58}}, "Si_O_Si_bridges": 43, "oxygens_on_one_Si": 10, "O_O_bonds": 0}, "structure_from_the_learned_potentials": {"cell_angstrom": [10.5, 10.5, 30.0], "elements": "O O O O O O O O O Si O O Si Si O Si Si Si O O O O O O O Si O O O O O Si O O O O O O O O O O Si Si Si O Si O O O Si O O O Si Si O O Si Si Si O Si O Si Si O O Si O Si Si O Hf O O Hf Hf Hf O O Hf Hf O O O O Hf O O O O Hf Hf Hf Hf Hf O O O O Hf Hf O O O Hf O Hf O O O Hf Hf O O Hf O O Hf O Hf O O O Hf Hf O O O O O O Hf O O O O O O O O O O O O O Ba Ba O O O Pr O O O O Pr Pr Pr Pr O Pr", "tags": "0110111011010100010100100010011100100001110011011111110100010000010011112111221212211112112211111122211222221222112122222212122111112212221211111111111111111111111", "positions_angstrom": [[2.528, 2.356, 8.039], [2.117, 6.978, 11.321], [9.189, 10.274, 11.059], [9.384, 2.866, 5.766], [0.292, 1.385, 12.597], [2.035, 3.416, 12.827], [9.342, 10.002, 13.704], [5.701, 1.542, 8.424], [4.011, 1.122, 10.289], [1.725, 7.996, 10.158], [9.777, 0.232, 6.036], [8.85, 6.067, 12.734], [1.121, 2.605, 8.813], [9.378, 0.536, 12.485], [4.651, 5.591, 5.496], [5.046, 5.304, 8.65], [5.757, 1.38, 6.811], [9.193, 9.076, 9.969], [10.267, 6.33, 7.852], [8.268, 1.698, 12.554], [6.161, 8.542, 8.154], [0.676, 4.146, 8.656], [3.799, 10.095, 12.49], [8.3, 8.687, 6.484], [2.06, 7.514, 8.637], [2.782, 2.344, 6.42], [2.517, 9.429, 10.314], [6.246, 7.569, 5.711], [6.214, 5.723, 7.619], [7.589, 4.103, 11.546], [0.067, 8.239, 10.356], [8.992, 4.896, 11.608], [2.756, 3.814, 5.732], [6.211, 10.37, 6.337], [6.199, 2.01, 11.023], [10.495, 1.789, 7.971], [9.468, 9.701, 8.49], [2.093, 6.323, 6.327], [4.251, 1.66, 6.198], [5.197, 9.12, 10.501], [1.231, 2.327, 10.388], [7.044, 6.78, 14.803], [6.706, 8.83, 6.657], [8.045, 3.649, 6.352], [3.905, 10.085, 10.882], [0.204, 4.36, 16.796], [3.29, 5.213, 6.315], [9.815, 6.654, 15.034], [10.155, 3.848, 12.026], [5.334, 6.568, 9.756], [3.743, 9.386, 13.968], [5.078, 3.872, 9.595], [7.753, 8.226, 10.112], [8.27, 4.429, 14.742], [1.117, 7.121, 7.366], [7.086, 2.694, 12.159], [1.428, 1.684, 5.771], [7.371, 4.934, 5.524], [9.78, 4.975, 8.618], [0.908, 2.765, 11.926], [6.162, 5.963, 6.013], [6.855, 2.518, 6.376], [9.676, 9.382, 6.919], [8.59, 4.231, 7.792], [10.389, 1.69, 6.34], [6.136, 8.077, 9.678], [3.717, 4.89, 7.845], [0.492, 8.458, 6.674], [8.422, 6.084, 14.406], [9.291, 5.408, 10.1], [5.171, 2.196, 9.794], [7.07, 3.286, 15.021], [3.593, 9.065, 24.504], [2.054, 0.149, 16.549], [0.327, 1.129, 16.021], [3.56, 7.185, 19.021], [1.844, 2.664, 24.074], [1.845, 7.913, 24.071], [0.065, 3.959, 18.905], [7.096, 6.624, 24.44], [3.237, 5.925, 16.244], [3.593, 5.249, 22.973], [5.344, 7.912, 24.072], [1.9, 0.201, 18.729], [8.779, 2.711, 18.656], [5.649, 2.708, 18.545], [3.593, 5.551, 20.898], [0.098, 10.5, 22.973], [1.92, 8.619, 20.199], [1.62, 5.394, 18.696], [0.092, 3.815, 24.497], [5.343, 9.38, 22.684], [1.926, 1.672, 20.28], [5.272, 1.641, 20.337], [5.236, 6.526, 20.205], [0.279, 9.428, 19.175], [7.131, 4.001, 19.113], [7.11, 2.726, 20.656], [0.095, 6.625, 24.44], [3.596, 1.375, 24.446], [1.845, 4.128, 22.682], [6.97, 9.518, 19.112], [3.617, 9.274, 19.235], [8.847, 9.383, 22.68], [1.847, 1.402, 22.492], [8.848, 6.654, 22.486], [8.844, 2.662, 24.066], [0.095, 9.067, 24.498], [8.865, 1.499, 20.325], [7.092, 3.813, 24.493], [5.341, 1.4, 22.486], [7.096, 1.373, 24.437], [8.903, 6.481, 20.318], [1.901, 6.6, 20.296], [5.344, 6.651, 22.488], [0.457, 9.129, 17.105], [5.343, 2.663, 24.067], [8.844, 4.132, 22.679], [8.85, 1.404, 22.484], [0.094, 5.248, 22.972], [1.847, 6.65, 22.488], [7.095, 10.497, 22.971], [0.068, 0.159, 20.816], [3.594, 3.816, 24.499], [3.291, 1.706, 16.521], [7.094, 5.249, 22.971], [3.594, 10.498, 22.977], [0.161, 5.384, 20.831], [0.074, 2.667, 20.54], [8.923, 10.402, 18.818], [8.816, 5.209, 18.802], [3.585, 0.24, 20.834], [1.847, 9.377, 22.68], [8.846, 7.915, 24.068], [7.138, 0.207, 20.786], [3.594, 6.624, 24.443], [0.095, 1.374, 24.443], [5.342, 4.13, 22.677], [3.624, 2.761, 20.273], [7.095, 9.065, 24.497], [7.056, 5.433, 20.794], [6.908, 9.534, 17.075], [10.428, 7.47, 19.345], [5.365, 8.522, 20.032], [2.303, 9.806, 14.664], [6.315, 3.049, 13.539], [7.706, 7.774, 19.515], [0.622, 8.133, 13.236], [3.719, 5.438, 12.596], [5.644, 5.405, 18.587], [3.53, 9.254, 17.191], [5.222, 0.227, 18.824], [5.464, 1.028, 16.551], [4.994, 9.798, 14.897], [5.893, 3.557, 16.039], [1.664, 2.785, 18.579], [7.958, 1.97, 15.461], [3.638, 3.987, 17.863], [8.959, 10.229, 16.102], [10.439, 3.092, 15.09], [5.019, 7.486, 16.048], [3.74, 7.743, 13.918], [1.108, 6.611, 16.814]]}, "structure_after_r2SCAN": {"cell_angstrom": [10.5, 10.5, 30.0], "elements": "O O O O O O O O O Si O O Si Si O Si Si Si O O O O O O O Si O O O O O Si O O O O O O O O O O Si Si Si O Si O O O Si O O O Si Si O O Si Si Si O Si O Si Si O O Si O Si Si O Hf O O Hf Hf Hf O O Hf Hf O O O O Hf O O O O Hf Hf Hf Hf Hf O O O O Hf Hf O O O Hf O Hf O O O Hf Hf O O Hf O O Hf O Hf O O O Hf Hf O O O O O O Hf O O O O O O O O O O O O O Ba Ba O O O Pr O O O O Pr Pr Pr Pr O Pr", "tags": "0110111011010100010100100010011100100001110011011111110100010000010011112111221212211112112211111122211222221222112122222212122111112212221211111111111111111111111", "positions_angstrom": [[2.528, 2.356, 8.039], [2.056, 6.972, 11.366], [9.021, 10.296, 10.963], [9.384, 2.866, 5.766], [0.195, 1.29, 12.467], [1.773, 3.319, 13.025], [9.273, 9.932, 13.594], [5.701, 1.542, 8.424], [3.924, 1.123, 10.16], [1.709, 7.961, 10.178], [9.777, 0.232, 6.036], [8.778, 6.016, 12.643], [1.121, 2.605, 8.813], [9.259, 0.49, 12.401], [4.651, 5.591, 5.496], [5.046, 5.304, 8.65], [5.757, 1.38, 6.811], [9.157, 9.043, 9.95], [10.267, 6.33, 7.852], [8.181, 1.682, 12.558], [6.161, 8.542, 8.154], [0.676, 4.146, 8.656], [3.858, 10.21, 12.382], [8.3, 8.687, 6.484], [2.06, 7.514, 8.637], [2.782, 2.344, 6.42], [2.486, 9.411, 10.303], [6.246, 7.569, 5.711], [6.214, 5.723, 7.619], [7.559, 4.028, 11.366], [0.045, 8.261, 10.362], [8.932, 4.853, 11.531], [2.756, 3.814, 5.732], [6.211, 10.37, 6.337], [6.087, 1.946, 11.025], [10.495, 1.789, 7.971], [9.468, 9.701, 8.49], [2.093, 6.323, 6.327], [4.251, 1.66, 6.198], [5.18, 9.142, 10.431], [1.284, 2.363, 10.396], [7.086, 6.79, 14.702], [6.706, 8.83, 6.657], [8.045, 3.649, 6.352], [3.885, 10.097, 10.784], [0.382, 4.34, 16.519], [3.29, 5.213, 6.315], [9.865, 6.607, 14.896], [10.07, 3.779, 11.956], [5.327, 6.57, 9.727], [3.857, 9.465, 13.824], [5.086, 3.855, 9.549], [7.74, 8.168, 10.086], [8.249, 4.417, 14.665], [1.117, 7.121, 7.366], [7.024, 2.68, 12.076], [1.428, 1.684, 5.771], [7.371, 4.934, 5.524], [9.78, 4.975, 8.618], [0.818, 2.702, 11.915], [6.162, 5.963, 6.013], [6.855, 2.518, 6.376], [9.676, 9.382, 6.919], [8.59, 4.231, 7.792], [10.389, 1.69, 6.34], [6.12, 8.059, 9.67], [3.717, 4.89, 7.845], [0.492, 8.458, 6.674], [8.447, 6.071, 14.304], [9.284, 5.435, 10.072], [5.114, 2.196, 9.762], [6.99, 3.332, 14.908], [3.799, 9.0, 24.197], [2.145, 0.263, 16.351], [0.417, 1.167, 15.803], [3.733, 7.143, 18.716], [2.05, 2.599, 23.767], [2.05, 7.848, 23.764], [0.296, 3.874, 18.591], [7.302, 6.559, 24.133], [3.293, 5.841, 15.776], [3.799, 5.184, 22.666], [5.55, 7.847, 23.765], [2.014, 0.083, 18.476], [8.986, 2.706, 18.376], [5.879, 2.65, 18.249], [3.768, 5.445, 20.59], [0.304, 10.434, 22.666], [2.096, 8.556, 19.922], [1.917, 5.226, 18.408], [0.298, 3.75, 24.19], [5.549, 9.314, 22.377], [2.111, 1.582, 19.981], [5.476, 1.626, 20.049], [5.381, 6.397, 19.917], [0.402, 9.295, 18.891], [7.341, 3.968, 18.804], [7.314, 2.744, 20.376], [0.301, 6.56, 24.133], [3.801, 1.31, 24.139], [2.051, 4.063, 22.375], [7.207, 9.515, 18.853], [3.812, 9.218, 18.962], [9.052, 9.318, 22.373], [2.052, 1.337, 22.185], [9.053, 6.589, 22.179], [9.05, 2.597, 23.76], [0.301, 9.001, 24.191], [9.075, 1.478, 20.03], [7.297, 3.748, 24.186], [5.547, 1.335, 22.179], [7.301, 1.308, 24.13], [9.177, 6.389, 20.021], [2.095, 6.534, 19.98], [5.55, 6.586, 22.181], [0.553, 9.082, 16.806], [5.548, 2.598, 23.76], [9.049, 4.066, 22.372], [9.056, 1.338, 22.177], [0.3, 5.183, 22.665], [2.053, 6.585, 22.182], [7.3, 10.432, 22.664], [0.215, 0.059, 20.51], [3.8, 3.751, 24.192], [3.459, 1.734, 16.275], [7.299, 5.183, 22.665], [3.8, 10.433, 22.67], [0.385, 5.312, 20.524], [0.29, 2.606, 20.262], [9.123, 10.501, 18.438], [9.009, 5.197, 18.461], [3.789, 0.162, 20.539], [2.053, 9.312, 22.373], [9.051, 7.85, 23.761], [7.324, 0.22, 20.486], [3.8, 6.558, 24.137], [0.3, 1.309, 24.136], [5.548, 4.065, 22.37], [3.786, 2.679, 19.925], [7.301, 8.999, 24.19], [7.284, 5.48, 20.445], [7.016, 9.394, 16.822], [10.824, 7.252, 18.886], [5.692, 8.348, 19.569], [2.427, 9.911, 14.508], [6.249, 3.153, 13.416], [8.462, 8.13, 19.484], [0.747, 8.204, 13.218], [3.703, 5.263, 13.309], [5.825, 5.352, 18.293], [3.705, 9.322, 16.946], [5.406, 0.186, 18.585], [5.609, 0.961, 16.358], [5.164, 9.85, 14.677], [5.758, 3.689, 15.832], [1.801, 2.624, 18.236], [7.773, 1.964, 15.38], [3.824, 3.901, 17.508], [9.085, 10.224, 15.944], [10.407, 3.098, 14.813], [5.172, 7.643, 15.873], [3.845, 7.831, 13.821], [1.183, 6.544, 16.629]]}, "notes_on_the_results": {"known_limit": "Where our DFT code holds a lanthanide's 4f shell in the core, it uses pslibrary's PAW files with an added f projector. That projector was set by agreement with VASP, so a repeat in VASP isn't wholly independent. "}, "run_times": ["melt and quench of 2 cells with the learned potential PET-MAD, 64 runs (163 atoms): 4,009 to 5,451 s each on 4 vCPUs (AMD EPYC).", "r²SCAN relaxation in our DFT code, 128 runs (163 atoms): 138 to 1,197 s each on 16 vCPUs (AMD EPYC, Intel Xeon).", "HSE06 single point in our DFT code, 4 runs (163 atoms): 580 to 788 s each on 16 vCPUs (AMD EPYC)."]}